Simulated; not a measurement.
{"formula": "VAu8Al2", "space_group": "Cm", "property": "altermagnetism and spin splitting", "method": {"name": "r²SCAN", "program": "dft", "known_error": "Its classing of a given order agreed with a second analysis for all 137 antiferromagnets in our tests, so it is as sure as the calculated order and structure."}, "notes": ["These values belong to the calculated collinear order, which may well not be the real one, and another order would have others.", "The values leave out spin–orbit coupling.", "The remaining notes are on the crystal's structure and ground state.", "r²SCAN can give a metal moments that are too large, or that the real one lacks, and can choose the wrong order."], "values": {"is_altermagnet": false, "largest_spin_moment_within_a_sphere_μB": 2.43}, "structure": {"cell": {"a": 7.514, "b": 12.898, "c": 4.737, "beta": 123.59}, "sites": [["V", "2a", 0, 0, 0], ["Au", "2a", 0.332, 0, 0.7037], ["Au", "2a", 0.5809, 0, 0.4243], ["Au", "4b", 0.2524, 0.3077, 0.7796], ["Au", "4b", 0.2738, 0.1739, 0.2833], ["Au", "4b", 0.4584, 0.3858, 0.4685], ["Al", "4b", 0.0367, 0.3405, 0.0586]], "relaxed_in": "r²SCAN", "starting_structure": "a calculated one from the Alexandria database"}, "ground_state": {"method": "r²SCAN", "program": "dft", "energy_above_hull_meV_per_atom": 73, "magnetic_order": "antiferromagnetic"}, "notes_on_the_results": {"notes": ["In the calculated order, spins are opposed in all of the V–V pairs at 4.74 Å and in all at 6.29 Å. The real crystal's pattern can be another.", "It isn't an altermagnet, since a translation takes one spin's atoms to the other's, which makes the two spins' bands the same at every k-point. None of the orders that were searched is one."]}}